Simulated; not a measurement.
{"formula": "C24H24I6N12O2", "space_group": "P-1", "property": "orbital make-up of the electronic states", "method": {"name": "r²SCAN+rVV10, with Löwdin's projections of the states", "program": "our DFT code", "known_error": "In our tests on 61 crystals, our DFT code and VASP agreed within 0.05 eV on a centre and 1 point on a share nine times in ten, but another choice of orbitals often changes a share by 10 to 60% of itself, and typically moves a centre by 0.1 eV, or by 0.3 for an early metal's d and 0.7 for a metal's p."}, "notes": ["Our DFT code projects the states on free atoms' orbitals, made orthogonal by Löwdin's method, and our own script averages over energy, so counts and shares are approximate.", "A shell's centre is the mean energy of the middle 80% of its filled states, over all its element's atoms, and its marks are the means around their 10% and 90% points. Its count includes its share of the bonds, so a formally empty shell has one too.", "Energies are from the valence-band top, and states are counted down to −12 eV. A shell may have gaps between its marks, so its centre is a mean and needn't be a level. Weight in a distant band can pull a mark far out, and the centre too.", "The shares of the highest filled and the lowest empty state are means over any states that are degenerate with them. Those within 0.3 eV can differ, since a flatter band nearby can outweigh that state.", "The rest of the states lies in shells that aren't named, such as most elements' outer s, or in no orbital, as between the atoms.", "These states are calculated without spin–orbit coupling, which would split I 5p.", "The remaining notes are on the crystal's structure and ground state.", "With spin–orbit coupling a gap in r²SCAN+rVV10 is usually too narrow, so it needn't be nearer the real one than the gap without."], "caution": "Some of these results are doubtful; see the notes after them.", "structure": {"cell": {"a": 8.12, "b": 9.463, "c": 12.243, "alpha": 73.17, "beta": 79.76, "gamma": 78.25}, "sites": [["C", "2i", 0.0076, 0.1248, 0.6922], ["C", "2i", 0.04, 0.0265, 0.5388], ["C", "2i", 0.1815, 0.1167, 0.683], ["C", "2i", 0.2173, 0.3038, 0.0466], ["C", "2i", 0.2582, 0.1793, 0.1358], ["C", "2i", 0.277, 0.0641, 0.5929], ["C", "2i", 0.2931, 0.2965, 0.9371], ["C", "2i", 0.4059, 0.4206, 0.2651], ["C", "2i", 0.4062, 0.5658, 0.2669], ["C", "2i", 0.4416, 0.3099, 0.3644], ["C", "2i", 0.4373, 0.0655, 0.0095], ["C", "2i", 0.4787, 0.4824, 0.4493], ["H", "2i", 0.0778, 0.8305, 0.2425], ["H", "2i", 0.1294, 0.4006, 0.0619], ["H", "2i", 0.2015, 0.1741, 0.224], ["H", "2i", 0.2392, 0.1521, 0.7417], ["H", "2i", 0.2644, 0.3883, 0.8622], ["H", "2i", 0.4134, 0.06, 0.5781], ["H", "2i", 0.3772, 0.3963, 0.1902], ["H", "2i", 0.3766, 0.6601, 0.1939], ["H", "2i", 0.2655, 0.9041, 0.3562], ["H", "2i", 0.4403, 0.1932, 0.3705], ["H", "2i", 0.4263, 0.7652, 0.3419], ["H", "2i", 0.6002, 0.0663, 0.7648], ["O", "2i", 0.3918, 0.8825, 0.3222], ["N", "2i", 0.0634, 0.9219, 0.3784], ["N", "2i", 0.2072, 0.0201, 0.5201], ["N", "2i", 0.368, 0.0605, 0.1177], ["N", "2i", 0.4024, 0.1778, 0.9178], ["N", "2i", 0.4447, 0.597, 0.3578], ["N", "2i", 0.4762, 0.34, 0.4567], ["I", "1a", 0, 0, 0], ["I", "1g", 0, 0.5, 0.5], ["I", "2i", 0.0798, 0.6054, 0.6848], ["I", "2i", 0.2369, 0.7419, 0.9466]], "relaxed_in": "r²SCAN+rVV10", "starting_structure": "a measured one from the Crystallography Open Database"}, "values": {"filled_shells": {"C 2p": {"electrons_per_atom": 2.5, "centre_eV": -5.82, "lower_mark_eV": -9.7, "upper_mark_eV": -2.3}, "H 1s": {"electrons_per_atom": 0.6, "centre_eV": -6.92, "lower_mark_eV": -10.2, "upper_mark_eV": -3.8}, "O 2p": {"electrons_per_atom": 4.9, "centre_eV": -6.31, "lower_mark_eV": -9.4, "upper_mark_eV": -2.7}, "N 2p": {"electrons_per_atom": 3.4, "centre_eV": -4.48, "lower_mark_eV": -9.7, "upper_mark_eV": -1.4}, "I 5p": {"electrons_per_atom": 5.2, "centre_eV": -1.16, "lower_mark_eV": -3.3, "upper_mark_eV": -0.1}}, "shares_within_0.3_eV_of_the_valence_band_top_percent": {"I 5p": 96, "C 2p": 2, "N 2p": 1, "the rest": 1}, "shares_within_0.3_eV_of_the_conduction_band_bottom_percent": {"C 2p": 43, "I 5p": 32, "N 2p": 21, "the rest": 4}, "shares_of_the_highest_filled_state_percent": {"I 5p": 94, "C 2p": 3, "N 2p": 2, "the rest": 1}, "shares_of_the_lowest_empty_state_percent": {"I 5p": 65, "C 2p": 20, "N 2p": 9, "the rest": 6}}, "ground_state": {"method": "r²SCAN+rVV10", "program": "our DFT code", "energy_above_hull_meV_per_atom": 254, "magnetic_order": "none"}, "notes_on_the_results": {"notes": ["What a shell has below the lowest energy that is counted, as in the 2s bands of N, O and F, is left out, so its count can be short. That limit may run through a band here, so the marks and centres of H 1s may depend on it.", "The remaining notes are on the crystal's structure and ground state.", "The crystal's relaxation moved far from the starting structure.", "Its cell's a ends 9% shorter than in the measured structure from which it began. The calculation leaves out thermal and zero-point expansion.", "The ground state's band edges weren't searched for again with spin–orbit coupling, so its gap with that may be too wide.", "In our tests on crystals of molecules, so narrow a gap in r²SCAN+rVV10 was typically 25 to 40% narrower than HSE06's, which may itself be too narrow."]}, "run_times": {"this_property": ["Our DFT code, r²SCAN+rVV10 single point with density of states (68 atoms, 36 k-points, 245-point k-mesh for the density of states): 6.0 min on 16 vCPUs (Intel Xeon)."]}}